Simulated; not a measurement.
{"formula": "BaInBrCl2", "space_group": "P2_1/m", "property": "spin–orbit splittings at the band edges", "method": {"name": "r²SCAN with spin–orbit coupling", "program": "dft", "known_error": "In our tests on 11 semiconductors with no atom heavier than tellurium, r²SCAN's split-off energies were typically 5% under the measured ones (in Carrier and Wei, arXiv:cond-mat/0403409), while its gaps are usually too narrow, and its spin splittings have had only one test against measurement (Sakano et al., arXiv:1205.3005)."}, "notes": ["The bands, and so the gap, were made self-consistent with spin–orbit coupling, with no atom moved.", "The crystal has an inversion, which with time reversal keeps every level twofold, so no band's spins are split.", "Coordinates of k are in the reciprocal axes of the conventional cell.", "The remaining notes are on the crystal's structure and ground state.", "The gap of a halide in r²SCAN+rVV10 is typically 25 to 35% too narrow, by our tests."], "caution": "The crystal's structure or ground state is in some doubt; see the notes after the results.", "values": {"r²SCAN_gap_without_the_coupling_eV": 3.57, "r²SCAN_gap_with_the_coupling_eV": 3.53, "valence_top_at": "near k = (0.5, 0.42, −0.5)", "conduction_bottom_at": "zone-boundary point k = (0.5, 0, −0.5)", "valence_spin_splitting_meV": 0, "valence_spin_splitting_coefficient_α_eV_Å": 0, "conduction_spin_splitting_meV": 0, "conduction_spin_splitting_coefficient_α_eV_Å": 0}, "structure": {"cell": {"a": 6.898, "b": 5.253, "c": 9.221, "beta": 93.41}, "sites": [["Ba", "2e", 0.2849, 0.25, 0.3958], ["In", "2e", 0.7165, 0.25, 0.0455], ["Br", "2e", 0.8201, 0.25, 0.4011], ["Cl", "2e", 0.1439, 0.25, 0.0759], ["Cl", "2e", 0.5295, 0.25, 0.7083]], "relaxed_in": "r²SCAN+rVV10", "starting_structure": "a calculated one from the Alexandria database"}, "ground_state": {"method": "r²SCAN+rVV10", "program": "dft", "energy_above_hull_meV_per_atom": 109, "magnetic_order": "none"}, "notes_on_the_results": {"notes": ["Without the coupling, neither edge is a threefold level that lies clear of the other bands, so no split-off energy is given.", "The remaining notes are on the crystal's structure and ground state.", "The crystal's relaxation moved far from the starting structure."]}, "run_times": {"this_property": ["r²SCAN single point, 2 runs (10 atoms): 5 s (32 k-points) and 9 s (120 k-points) on 4 vCPUs (AMD EPYC).", "r²SCAN single point with band energies, 2 runs (10 atoms, 32 k-points): 5 s (bands at 84 k-points) and 15 s (bands at 74 k-points) on 16 vCPUs.", "r²SCAN single point with band energies (10 atoms, 32 k-points, bands at 27 k-points): 7 s on 4 vCPUs (AMD EPYC).", "r²SCAN+SOC single point with band energies (10 atoms, 32 k-points, with a search for the band edges over many further k-points): 7 s on 16 vCPUs (AMD EPYC).", "Together these used 8.6 vCPU-minutes."]}}